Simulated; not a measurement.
{"formula": "ZrCoAu", "space_group": "Cmcm", "property": "altermagnetism and spin splitting", "method": {"name": "r²SCAN", "program": "dft", "known_error": "Its classing of a given order agreed with a second analysis for all 137 antiferromagnets in our tests, so it is as sure as the calculated order and structure."}, "notes": ["The values leave out spin–orbit coupling.", "The remaining notes are on the crystal's structure and ground state.", "r²SCAN puts the magnetic metals Cr, Fe and Co too low in energy beside many of their compounds, so one that has been made can seem unstable, most of all where that element is among its competing phases.", "r²SCAN can give a metal moments that are too large, or that the real one lacks, and can choose the wrong order."], "caution": "The crystal's structure or ground state is in some doubt; see the notes after the results.", "structure": {"cell": {"a": 3.387, "b": 16.419, "c": 3.622}, "sites": [["Zr", "4c", 0, 0.1069, 0.25], ["Co", "4c", 0, 0.4578, 0.25], ["Au", "4c", 0, 0.2956, 0.25]], "relaxed_in": "r²SCAN", "starting_structure": "a calculated one from the Alexandria database"}, "values": {"is_altermagnet": false, "largest_spin_moment_within_a_sphere_μB": 1.31}, "ground_state": {"method": "r²SCAN", "program": "dft", "energy_above_hull_meV_per_atom": 51, "magnetic_order": "antiferromagnetic", "kind_of_order_is_decided_in_this_method": false}, "notes_on_the_results": {"notes": ["In the calculated order, spins are parallel out to 7.24 Å, and opposed in all of the Co–Co pairs at 7.26 Å and in none at 7.68 Å. The real crystal's pattern can be another.", "It isn't an altermagnet, since a translation takes one spin's atoms to the other's, which makes the two spins' bands the same at every k-point. None of the orders that were searched is one.", "The remaining notes are on the crystal's structure and ground state.", "The magnetic order is undecided, since the lowest states are too close to rank with confidence."]}}